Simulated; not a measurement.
{"formula": "Ca3IrAg", "space_group": "Fmmm", "property": "Bader charges", "method": {"name": "r²SCAN, with Bader's analysis of the density", "program": "our DFT code", "known_error": "In our tests on over 100 crystals, our DFT code's and VASP's mean charges of an element differed by 0.01 e in the median, and by about 0.3 e at most, in perchlorates, where our DFT code's match a calculation with all the electrons."}, "notes": ["Sites are numbered by element in the order of the structure's list, and are given only where an element's atoms differ by 0.05 e or more.", "A Bader charge is not an oxidation state: in a salt it's usually smaller, and in an alloy it also counts how the atoms share the space.", "Our own script averages the atoms' charges, and gives any maximum of the density on a bond between two like atoms of a non-metal or metalloid to those atoms.", "Electrons between the atoms, as in an electride, count as an atom's unless the density has a maximum there.", "The values leave out spin–orbit coupling."], "values": {"mean_charges_e": {"Ca": 1.26, "Ir": -2.23, "Ag": -1.54}, "charges_of_unlike_sites_e": {"Ca1": 1.3, "Ca2": 1.24}, "mean_basin_volumes_Å3": {"Ca": 15.8, "Ir": 38.7, "Ag": 41.3}}, "structure": {"cell": {"a": 6.423, "b": 9.848, "c": 16.134}, "sites": [["Ca", "8i", 0, 0, 0.1974], ["Ca", "16m", 0, 0.1865, 0.3914], ["Ir", "8f", 0.25, 0.25, 0.25], ["Ag", "8g", 0.2063, 0, 0]], "relaxed_in": "r²SCAN", "starting_structure": "a calculated one from the Alexandria database"}, "ground_state": {"method": "r²SCAN", "program": "our DFT code", "energy_above_hull_meV_per_atom": 35, "magnetic_order": "none"}, "run_times": {"this_property": ["Our DFT code, r²SCAN single point with Bader charges (10 atoms, 351 k-points): 39 s on 4 vCPUs (AMD EPYC)."]}}